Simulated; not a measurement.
{"formula": "Cs2LiInP2", "space_group": "Ibam", "property": "effective masses", "method": {"name": "r²SCAN+rVV10 without spin–orbit coupling or phonons, as the bare bands' conductivity masses, averaged over each edge's carriers at 300 K", "program": "The DFT code and BoltzTraP2 26.3.1", "known_error": "In our tests against HSE06 with spin–orbit coupling, r²SCAN's mean masses were 8% off for the electrons of 12 semiconductors and 13% off for the holes of nine, which were mostly too light."}, "notes": ["A carrier's mass is the harmonic mean over directions.", "The distance to the next band is the least at one k-point, among the states within 0.1 eV of the edge.", "Coordinates of k are in the reciprocal axes of the conventional cell.", "The remaining notes are on the crystal's structure and ground state.", "The gap in r²SCAN+rVV10 is typically 20 to 30% too narrow, by our tests."], "caution": "The crystal's structure or ground state is in some doubt; see the notes after the results.", "values": {"electron_mass_mₑ": 0.64, "electron_masses_by_direction_mₑ": {"along a": 0.41, "along c": 0.57, "along b": 2.0}, "electron_density_of_states_mass_mₑ": 0.77, "effective_density_of_conduction_states_at_300_K_per_cm3": 1.7e+19, "conduction_bottom_at": "Γ", "distance_to_the_next_conduction_band_eV": 0.46, "hole_mass_mₑ": 0.98, "hole_masses_by_direction_mₑ": {"along a": 0.57, "along c": 0.89, "along b": 5.2}, "hole_density_of_states_mass_mₑ": 1.3, "effective_density_of_valence_states_at_300_K_per_cm3": 3.5e+19, "valence_top_at": "zone-boundary point k = (0, 1, 0)", "distance_to_the_next_valence_band_eV": 0.1}, "structure": {"cell": {"a": 6.434, "b": 16.473, "c": 6.501}, "sites": [["Cs", "8j", 0.2307, 0.1764, 0], ["Li", "4a", 0, 0, 0.25], ["In", "4b", 0.5, 0, 0.25], ["P", "8j", 0.2355, 0.4152, 0]], "relaxed_in": "r²SCAN+rVV10", "starting_structure": "a calculated one, made by putting other elements into a structure from the Materials Project or the Crystallography Open Database and relaxing it with the learned potential PET-OMat"}, "ground_state": {"method": "r²SCAN+rVV10", "program": "dft", "energy_above_hull_meV_per_atom": 0, "magnetic_order": "none"}, "notes_on_the_results": {"notes": ["The remaining notes are on the crystal's structure and ground state.", "The crystal's strongest bonds, judged by their lengths, formed layers before its relaxation, and now form a three-dimensional network."]}, "run_times": {"this_property": ["r²SCAN+rVV10 single point with band energies, 6 runs (12 atoms, 32 k-points): from 6 s (bands at 40 k-points) to 18 s (bands at 320 k-points) on 16 vCPUs (AMD EPYC), summing to 79 s.", "BoltzTraP2, band interpolation and Boltzmann transport (12 atoms, 5 bands, 464 irreducible k-points): 10 s on 4 vCPUs (AMD EPYC).", "Together these used 22 vCPU-minutes."]}}